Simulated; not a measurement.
{"formula": "Hg2ZnS3", "space_group": "Cmc2_1", "property": "effective masses", "method": {"name": "r²SCAN without spin–orbit coupling or phonons, as the bare bands' conductivity masses, averaged over each edge's carriers at 300 K", "program": "The DFT code and BoltzTraP2 26.3.1"}, "notes": ["A carrier's mass is the harmonic mean over directions.", "The distance to the next band is the least at one k-point, among the states within 0.1 eV of the edge."], "caution": "Some of these results are doubtful; see the notes after them.", "structure": {"cell": {"a": 12.163, "b": 7.033, "c": 6.626}, "sites": [["Hg", "8b", 0.1621, 0.1709, 0], ["Zn", "4a", 0, 0.3397, 0.4985], ["S", "4a", 0, 0.3577, 0.8524], ["S", "8b", 0.1558, 0.1776, 0.3876]], "relaxed_in": "r²SCAN", "starting_structure": "a calculated one from the Alexandria database"}, "values": {"electron_mass_mₑ": 0.094, "electron_masses_by_direction_mₑ": {"along a": 0.093, "along b": 0.094, "along c": 0.095}, "electron_density_of_states_mass_mₑ": 0.087, "effective_density_of_conduction_states_at_300_K_per_cm3": 6.4e+17, "conduction_bottom_at": "Γ", "distance_to_the_next_conduction_band_eV": 1.3, "hole_mass_mₑ": 0.89, "hole_masses_by_direction_mₑ": {"along a": 0.7, "along b": 0.82, "along c": 1.4}, "hole_density_of_states_mass_mₑ": 1.2, "effective_density_of_valence_states_at_300_K_per_cm3": 3.1e+19, "valence_top_at": "Γ", "distance_to_the_next_valence_band_eV": 0.0}, "ground_state": {"method": "r²SCAN", "program": "dft", "energy_above_hull_meV_per_atom": 27, "magnetic_order": "none"}, "notes_on_the_results": {"notes": ["The gap of these bands, 0.64 eV, is well under HSE06's with spin–orbit coupling, 1.25, so a light band's mass is probably too light.", "The remaining notes are on the crystal's structure and ground state.", "Without spin–orbit coupling, a narrow gap in r²SCAN of a compound of Sb, Te, Hg or Tl can be too wide as well as too narrow."], "on_the_method": {"known_error": "These bands' gap is far from HSE06's, which our tests don't cover, and a light band's mass can then be off by a factor of two or more."}}, "run_times": {"this_property": ["r²SCAN single point with band energies (12 atoms, 96 k-points, bands at 45 k-points): 25 s on 4 vCPUs (AMD EPYC).", "r²SCAN single point with band energies, 5 runs (12 atoms, 96 k-points): from 12 s (bands at 66 k-points) to 38 s (bands at 320 k-points) on 16 vCPUs (AMD EPYC), summing to 1.9 min.", "BoltzTraP2, band interpolation and Boltzmann transport (12 atoms, 5 bands, 305 irreducible k-points): 16 s on 4 vCPUs (AMD EPYC).", "Together these used 34 vCPU-minutes."]}}